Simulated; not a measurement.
{"formula": "Y6SeS5", "space_group": "C2/m", "property": "orbital make-up of the electronic states", "method": {"name": "r²SCAN, with Löwdin's projections of the states", "program": "our DFT code", "known_error": "In our tests on 61 crystals, our DFT code and VASP agreed within 0.05 eV on a centre and 1 point on a share nine times in ten, but another choice of orbitals often changes a share by 10 to 60% of itself, and typically moves a centre by 0.1 eV, or by 0.3 for an early metal's d and 0.7 for a metal's p."}, "notes": ["Our DFT code projects the states on free atoms' orbitals, made orthogonal by Löwdin's method, and our own script averages over energy, so counts and shares are approximate.", "A shell's centre is the mean energy of the middle 80% of its filled states, over all its element's atoms, and its marks are the means around their 10% and 90% points. Its count includes its share of the bonds, so a formally empty shell has one too.", "Energies are from the Fermi level, and states are counted down to −17 eV. A shell may have gaps between its marks, so its centre is a mean and needn't be a level. Weight in a distant band can pull a mark far out, and the centre too.", "Densities of states are of both spins, and are converged to about 5%, except beside narrow peaks and in dips. Those at the Fermi level are averaged over about 0.1 eV, so beside a steep edge they take in its tail.", "The rest of the states lies in shells that aren't named, such as most elements' outer s, or in no orbital, as between the atoms. Most metals' empty p shells aren't projected on, so their neighbours' counts and shares take in part of that weight.", "The d shell of Y is wide enough to take in part of the neighbours' states, so its weight in the filled states and at the Fermi level can be too high.", "These states are calculated without spin–orbit coupling, which would split Se 4p."], "values": {"filled_shells": {"Y 4d": {"electrons_per_atom": 2.2, "centre_eV": null, "lower_mark_eV": null, "upper_mark_eV": -0.4}, "Se 4p": {"electrons_per_atom": 4.7, "centre_eV": -5.08, "lower_mark_eV": -6.5, "upper_mark_eV": -4.3}, "S 3p": {"electrons_per_atom": 4.6, "centre_eV": -5.6, "lower_mark_eV": -6.7, "upper_mark_eV": -4.6}}, "states_at_the_fermi_level_per_eV_per_atom": 0.39, "mean_states_per_eV_per_atom_in_ranges_from_the_fermi_level": {"−1.5 to 0 eV": 0.29, "−0.3 to 0 eV": 0.37, "0 to 0.3 eV": 0.44, "0 to 1.5 eV": 0.59}, "shares_at_the_fermi_level_percent": {"Y 4d": 83, "S 3p": 7, "Se 4p": 2, "the rest": 8}, "states_at_the_fermi_level_per_eV_per_atom_of_its_element": {"Y 4d": 0.65, "Se 4p": 0.077, "S 3p": 0.065}}, "structure": {"cell": {"a": 6.819, "b": 11.818, "c": 6.824, "beta": 109.45}, "sites": [["Y", "4i", 0.2537, 0, 0.7367], ["Y", "8j", 0.2405, 0.3288, 0.7339], ["Se", "2a", 0, 0, 0], ["S", "2d", 0, 0.5, 0.5], ["S", "4g", 0, 0.3328, 0], ["S", "4h", 0, 0.1628, 0.5]], "relaxed_in": "r²SCAN", "starting_structure": "a calculated one from the Alexandria database"}, "ground_state": {"method": "r²SCAN", "program": "our DFT code", "energy_above_hull_meV_per_atom": 8, "magnetic_order": "none"}, "notes_on_the_results": {"notes": ["Part of Y 4d lies far down, among the s bands, which pull its lower mark down to −11.5 eV, and can pull its centre too, which comes out at −4.09 eV, so neither is given as a value.", "Within 1.5 eV of the Fermi level the density of states, per eV and atom and averaged over about 0.1 eV, is highest (0.83) at +1.45 eV. Within 1.5 eV of the Fermi level it is lowest (0.15) at the lower end of that range."]}, "run_times": {"this_property": ["Our DFT code, r²SCAN single point with density of states (12 atoms, 294 k-points, 1,440-point k-mesh for the density of states): 45 s on 16 vCPUs (AMD EPYC)."]}}